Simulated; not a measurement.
{"formula": "Sc4W2Sn3C3", "space_group": "C2/c", "property": "plasma frequency and Fermi velocity", "method": {"name": "r²SCAN", "program": "The DFT code and BoltzTraP2 26.3.1", "known_error": "In our tests on 28 metals, its plasma frequencies missed the measured ones by 13% in the median and were mostly too high, most of all in the magnets Fe and FeSn, at 1.7 and 2.6 times the measured."}, "notes": ["BoltzTraP2 interpolated the bands from 8807 irreducible k-points. The sums over the Fermi surface are at 300 K, without spin–orbit coupling. The plasma frequency is Drude's, unscreened. All electrons are taken to have one mean free path λ, which isn't calculated. Correlations that make electrons heavier are left out."], "structure": {"cell": {"a": 9.836, "b": 5.712, "c": 14.387, "beta": 102.94}, "sites": [["Sc", "8f", 0.1117, 0.0738, 0.0876], ["Sc", "8f", 0.2162, 0.0896, 0.4123], ["W", "8f", 0.0662, 0.4104, 0.9262], ["Sn", "4e", 0, 0.8859, 0.25], ["Sn", "8f", 0.1541, 0.4315, 0.2487], ["C", "4c", 0.25, 0.25, 0], ["C", "8f", 0.0781, 0.2651, 0.5]], "relaxed_in": "r²SCAN", "starting_structure": "a calculated one from the Open Quantum Materials Database"}, "values": {"plasma_frequency_eV": 2.23, "rms_fermi_velocity_1e5_m_per_s": 3.51, "resistivity_times_mean_free_path_1e-16_ohm_m2": 40.9, "lowest_plasma_frequency_eV": 1.61, "highest_plasma_frequency_eV": 2.69, "resistivity_times_mean_free_path_along_best_axis_1e-16_ohm_m2": 33.1, "resistivity_times_mean_free_path_along_worst_axis_1e-16_ohm_m2": 58.7}, "ground_state": {"method": "r²SCAN", "program": "dft", "energy_above_hull_meV_per_atom": 0, "magnetic_order": "none"}, "notes_on_the_results": {"notes": ["The plasma frequency is 2.69 eV along a, 2.25 along b and 1.61 normal to the ab plane, with a root mean square of 2.23. On their own k-mesh, these sums have 0.25 states per eV and atom at the Fermi level.", "The resistivity times λ is 33.1 × 10⁻¹⁶ Ω m² along a, 38.3 along b and 58.7 normal to the ab plane, with a harmonic mean of 40.9."]}, "run_times": {"this_property": ["r²SCAN single point with band energies, 22 runs (24 atoms, 120 k-points): from 17 s (bands at 57 k-points) to 3.1 min (bands at 979 k-points) on 16 vCPUs, summing to 37 min.", "BoltzTraP2, band interpolation and Boltzmann transport, 5 runs (24 atoms, 8 bands): from 2 s (57 irreducible k-points) to 45 s (2,913 irreducible k-points) on 4 vCPUs (AMD EPYC), summing to 60 s.", "BoltzTraP2, band interpolation and Boltzmann transport (24 atoms, 8 bands, 8,807 irreducible k-points): 3.5 min on 32 vCPUs (AMD EPYC).", "Together these used 12 vCPU-hours."]}}